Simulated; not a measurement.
{"material": "NbO on diamond(110)", "family": "contacts to diamond", "design": {"semiconductor": "diamond", "face": "(110)", "contact": "NbO", "termination": null}, "name": "NbO on diamond(110)", "semiconductor": "diamond", "semiconductor_face": "(110)", "contact": "NbO", "contact_structure": "relaxed from COD 1010410", "contact_space_group": "Pm-3m", "spin": "none, so any magnetic order is left out", "terminating_element": null, "segregated_element": null, "method": "Periodic cells of alternating semiconductor and contact, each with two interfaces and its own orientation of the contact, which takes the strain. The learned potential PET-MAD chose each cell's endings and arrangement. Our DFT code then relaxed all but the semiconductor's middle in r²SCAN (PAW, 480 eV). A barrier joins r²SCAN's Fermi level to the bulk's HSE06 band edges through the electrostatic potential in that middle, with spin–orbit coupling in the valence edge. It and the interface energy are means of the cell's two interfaces. The interface energy is against the bulk semiconductor and the strained contact, whose strain energy is the learned potential's, at the chemical potentials given, which are in the middle of any range that is left free, and against the pure element for any added atoms. That with no reservoir has each cell at the potentials that favour it least, of those that the two crystals allow. A relaxation has settled once its forces are under 0.12 eV/Å and the next step promises under 0.03 eV, or once they are under 0.35 eV/Å and two steps have gained under 0.03 eV.", "check_against_measurements": {"summary": "This method failed its comparison with measurements on such contacts. Against published hole barriers of 38 contacts on bare or terminated diamond, it was 0.62 eV off (root mean square), and 0.31 eV too high on average. The difference between two contacts or terminations was 0.66 eV off, which ties with the 0.67 eV of predicting none. Compounds and interface energies are unchecked. That comparison came before terminated faces were made to keep their order, and a rerun of most of those cases was no better. The calculated gap is 5.30 eV, against a measured 5.47 (as quoted by Baumann and Nemanich, Journal of Applied Physics 83, 2072, 1998). So these values are this method's, and aren't known to be a real contact's.", "properties": {}}, "notes": ["every interface is clean and at 0 K; the search lets the outer 3 to 4 Å of each crystal mix, which for a reactive metal can take up most or all of the contact, as that may be only 11 Å thick", "the search is short and can miss the lowest arrangement, and the barriers have no image lowering or band bending", "the k-mesh is shifted to leave out the zone's centre, so states at a band's very edge aren't sampled; a negative barrier means that the Fermi level lies in the band, and its size is rough", "VASP supplied the band edges' small steps from the k-mesh to the true extrema, and the spin–orbit shift"], "electron_barrier_eV": 4.14, "hole_barrier_eV": 1.16, "hse06_band_gap_eV": 5.3, "interface_energy_J_per_m2": 3.48, "interface_energy_with_no_reservoir_J_per_m2": 5.3, "values_are": "means over the cells", "cells_without_a_result": 0, "barrier_standard_error_eV": 0.17, "barrier_standard_error_is": "from these cells' scatter", "chemical_potentials_against_the_elements_eV": {"C": 0.0, "Nb": -2.22, "O": -2.22}, "cells": [{"contact_face": "(110)", "contact_strains_percent": [3.4, 3.4], "area_angstrom2": 26.9, "formula": "C78Nb13O17", "electron_barrier_eV": 4.3, "hole_barrier_eV": 0.99, "interface_energy_J_per_m2": 3.37, "rough_electron_barriers_at_the_semiconductors_upper_and_lower_faces_from_the_field_in_its_middle_eV": [4.58, 4.03], "k_mesh": [6, 4, 1], "largest_force_eV_per_angstrom": 0.243, "relaxation_settled": true, "thickest_mixed_layer_angstrom": 0.0, "contact_atoms": 30, "contact_atoms_over_3.6_angstrom_from_the_semiconductors": 20, "structure_from_the_learned_potential": {"lattice_angstrom": [[2.518, 3.561, 0.0], [-5.035, 3.561, 0.0], [-1.213, -0.042, 31.035]], "species": ["O", "Nb", "O", "Nb", "O", "Nb", "O", "O", "Nb", "O", "C", "C", "C", "C", "C", "C", "C", "C", "C", "C", "C", "C", "C", "C", "C", "C", "C", "C", "C", "C", "C", "C", "C", "C", "C", "C", "C", "C", "C", "C", "C", "C", "C", "C", "C", "C", "C", "C", "C", "C", "C", "C", "C", "C", "C", "C", "C", "C", "C", "C", "C", "C", "C", "C", "C", "C", "C", "C", "C", "C", "C", "C", "C", "C", "C", "C", "C", "C", "C", "C", "C", "C", "C", "C", "C", "C", "C", "C", "O", "O", "Nb", "Nb", "O", "O", "O", "Nb", "O", "O", "Nb", "Nb", "O", "Nb", "O", "O", "Nb", "Nb", "O", "Nb"], "cartesian_positions_angstrom": [[-2.907, 3.82, -12.071], [-1.62, 5.588, -12.0], [-0.308, 2.081, -12.01], [0.985, 3.783, -11.702], [-0.554, 4.664, -10.662], [-4.088, 4.494, -10.511], [-0.804, 0.888, -9.743], [-3.116, 3.439, -9.341], [0.117, 5.259, -8.64], [-0.18, 3.277, -8.215], [-0.021, 2.643, -6.955], [-1.232, 5.385, -6.871], [-1.26, 1.787, -6.838], [1.288, 1.898, -6.825], [-2.522, 6.101, -6.797], [-2.504, 2.619, -6.785], [-3.78, 4.441, -5.709], [0.004, 0.028, -5.702], [-0.0, 3.565, -5.677], [-2.513, 3.591, -5.673], [-1.253, 4.433, -5.673], [1.259, 4.431, -5.662], [0.002, 2.664, -4.415], [-2.511, 6.226, -4.416], [1.262, 1.782, -4.41], [-1.253, 5.341, -4.407], [-1.259, 1.779, -4.4], [-2.52, 2.679, -4.399], [-2.518, 3.561, -3.147], [-1.259, 4.451, -3.147], [-2.518, 7.121, -3.147], [-3.777, 4.451, -3.147], [0.0, 3.561, -3.147], [-1.259, 0.89, -3.147], [-1.259, 5.341, -1.888], [-2.518, 2.67, -1.888], [-3.777, 5.341, -1.888], [-2.518, 6.231, -1.888], [-1.259, 1.78, -1.888], [0.0, 2.67, -1.888], [-2.518, 3.561, -0.629], [-1.259, 4.451, -0.629], [-2.518, 7.121, -0.629], [-3.777, 4.451, -0.629], [0.0, 3.561, -0.629], [1.259, 4.451, -0.629], [-1.259, 5.341, 0.629], [-2.518, 2.67, 0.629], [-3.777, 5.341, 0.629], [-2.518, 6.231, 0.629], [-1.259, 1.78, 0.629], [0.0, 2.67, 0.629], [-2.518, 3.561, 1.888], [-1.259, 4.451, 1.888], [-2.518, 7.121, 1.888], [-3.777, 4.451, 1.888], [0.0, 3.561, 1.888], [1.259, 4.451, 1.888], [-1.259, 5.341, 3.147], [-2.518, 2.67, 3.147], [-3.777, 5.341, 3.147], [-2.518, 6.231, 3.147], [-1.259, 1.78, 3.147], [0.0, 2.67, 3.147], [0.006, 3.564, 4.401], [-2.517, 3.565, 4.41], [1.263, 4.455, 4.401], [0.003, 0.001, 4.402], [-1.255, 4.45, 4.408], [-3.775, 4.452, 4.404], [-1.261, 1.785, 5.653], [-2.515, 2.675, 5.673], [-1.259, 5.344, 5.67], [-2.521, 6.225, 5.654], [-0.002, 2.676, 5.658], [1.259, 1.773, 5.664], [-0.013, -0.003, 6.907], [0.001, 3.584, 6.91], [-1.253, 0.893, 6.905], [-3.781, 4.424, 6.925], [-2.51, 3.555, 6.954], [-1.262, 4.467, 6.952], [0.0, 2.637, 8.104], [1.25, 1.794, 8.131], [-2.566, 6.246, 8.16], [-1.216, 1.752, 8.155], [-1.284, 5.408, 8.22], [-2.478, 2.636, 8.236], [0.038, 3.391, 9.32], [-3.837, 4.66, 9.414], [-1.829, 4.042, 9.941], [1.838, 3.926, 10.021], [-1.578, 2.022, 10.67], [-1.971, 5.952, 10.844], [0.94, 3.089, 11.913], [-2.865, 2.697, 12.044], [-1.548, 1.965, 13.4], [-4.167, 3.762, 13.296], [-2.824, 5.444, 13.0], [-0.321, 3.709, 13.31], [-1.645, 4.662, 14.705], [-0.272, 1.125, 14.755], [-4.075, 3.722, 16.152], [-1.57, 1.96, 16.191], [-0.324, 3.754, 16.203], [-2.83, 5.521, 16.155], [0.884, 2.904, 17.625], [-2.829, 2.825, 17.628]]}, "structure_relaxed_in_r2scan": {"lattice_angstrom": [[2.518, 3.561, 0.0], [-5.035, 3.561, 0.0], [-1.326, -0.145, 31.105]], "species": ["O", "Nb", "O", "Nb", "O", "Nb", "O", "O", "Nb", "O", "C", "C", "C", "C", "C", "C", "C", "C", "C", "C", "C", "C", "C", "C", "C", "C", "C", "C", "C", "C", "C", "C", "C", "C", "C", "C", "C", "C", "C", "C", "C", "C", "C", "C", "C", "C", "C", "C", "C", "C", "C", "C", "C", "C", "C", "C", "C", "C", "C", "C", "C", "C", "C", "C", "C", "C", "C", "C", "C", "C", "C", "C", "C", "C", "C", "C", "C", "C", "C", "C", "C", "C", "C", "C", "C", "C", "C", "C", "O", "O", "Nb", "Nb", "O", "O", "O", "Nb", "O", "O", "Nb", "Nb", "O", "Nb", "O", "O", "Nb", "Nb", "O", "Nb"], "cartesian_positions_angstrom": [[-2.873, 3.881, -12.04], [-1.608, 5.644, -12.043], [-0.288, 2.147, -12.032], [0.998, 3.845, -11.704], [-0.552, 4.726, -10.688], [-4.071, 4.573, -10.484], [-0.818, 0.966, -9.815], [-3.166, 3.463, -9.348], [0.034, 5.214, -8.638], [-0.085, 3.304, -8.185], [-0.016, 2.642, -6.934], [-1.244, 5.383, -6.851], [-1.274, 1.8, -6.849], [1.282, 1.878, -6.807], [-2.523, 6.101, -6.8], [-2.512, 2.625, -6.781], [-3.777, 4.43, -5.702], [-0.002, 0.024, -5.709], [-0.004, 3.562, -5.668], [-2.514, 3.584, -5.667], [-1.251, 4.426, -5.661], [1.261, 4.427, -5.678], [-0.004, 2.664, -4.408], [-2.514, 6.216, -4.404], [1.256, 1.788, -4.404], [-1.254, 5.34, -4.405], [-1.26, 1.77, -4.406], [-2.515, 2.669, -4.393], [-2.518, 3.561, -3.147], [-1.259, 4.451, -3.147], [-2.518, 7.121, -3.147], [-3.777, 4.451, -3.147], [0.0, 3.561, -3.147], [-1.259, 0.89, -3.147], [-1.259, 5.341, -1.888], [-2.518, 2.67, -1.888], [-3.777, 5.341, -1.888], [-2.518, 6.231, -1.888], [-1.259, 1.78, -1.888], [0.0, 2.67, -1.888], [-2.518, 3.561, -0.629], [-1.259, 4.451, -0.629], [-2.518, 7.121, -0.629], [-3.777, 4.451, -0.629], [0.0, 3.561, -0.629], [1.259, 4.451, -0.629], [-1.259, 5.341, 0.629], [-2.518, 2.67, 0.629], [-3.777, 5.341, 0.629], [-2.518, 6.231, 0.629], [-1.259, 1.78, 0.629], [0.0, 2.67, 0.629], [-2.518, 3.561, 1.888], [-1.259, 4.451, 1.888], [-2.518, 7.121, 1.888], [-3.777, 4.451, 1.888], [0.0, 3.561, 1.888], [1.259, 4.451, 1.888], [-1.259, 5.341, 3.147], [-2.518, 2.67, 3.147], [-3.777, 5.341, 3.147], [-2.518, 6.231, 3.147], [-1.259, 1.78, 3.147], [0.0, 2.67, 3.147], [0.001, 3.558, 4.408], [-2.522, 3.561, 4.412], [1.258, 4.452, 4.402], [-0.004, -0.004, 4.405], [-1.26, 4.447, 4.407], [-3.782, 4.45, 4.406], [-1.264, 1.781, 5.66], [-2.522, 2.665, 5.672], [-1.263, 5.335, 5.674], [-2.519, 6.222, 5.661], [-0.006, 2.674, 5.668], [1.256, 1.773, 5.667], [-0.013, -0.004, 6.915], [-0.002, 3.584, 6.928], [-1.25, 0.891, 6.915], [-3.777, 4.421, 6.93], [-2.509, 3.545, 6.952], [-1.27, 4.465, 6.957], [0.005, 2.628, 8.111], [1.255, 1.796, 8.126], [-2.57, 6.248, 8.167], [-1.21, 1.743, 8.173], [-1.295, 5.39, 8.239], [-2.478, 2.641, 8.24], [0.068, 3.34, 9.37], [-3.836, 4.645, 9.407], [-1.822, 4.007, 9.966], [1.867, 3.968, 10.031], [-1.719, 2.017, 10.669], [-2.013, 5.937, 10.871], [0.883, 3.064, 11.978], [-2.977, 2.695, 12.107], [-1.629, 1.963, 13.425], [-4.272, 3.744, 13.353], [-2.974, 5.457, 13.093], [-0.398, 3.689, 13.38], [-1.733, 4.641, 14.778], [-0.401, 1.1, 14.829], [-4.196, 3.716, 16.211], [-1.678, 1.959, 16.259], [-0.452, 3.758, 16.265], [-2.962, 5.516, 16.226], [0.776, 2.878, 17.696], [-2.918, 2.825, 17.706]]}}, {"contact_face": "(100)", "contact_strains_percent": [3.4, -2.5], "area_angstrom2": 53.8, "formula": "C144Nb30O33", "electron_barrier_eV": 3.97, "hole_barrier_eV": 1.33, "interface_energy_J_per_m2": 3.59, "k_mesh": [6, 2, 1], "largest_force_eV_per_angstrom": 0.275, "relaxation_settled": true, "thickest_mixed_layer_angstrom": 0.0, "contact_atoms": 63, "contact_atoms_over_3.6_angstrom_from_the_semiconductors": 45, "structure_from_the_learned_potential": {"lattice_angstrom": [[2.518, 3.561, 0.0], [-10.071, 7.121, 0.0], [-2.617, 3.361, 31.062]], "species": ["O", "O", "O", "Nb", "Nb", "Nb", "Nb", "Nb", "Nb", "O", "O", "O", "O", "O", "O", "Nb", "Nb", "Nb", "C", "C", "C", "C", "C", "C", "C", "C", "C", "C", "C", "C", "C", "C", "C", "C", "C", "C", "C", "C", "C", "C", "C", "C", "C", "C", "C", "C", "C", "C", "C", "C", "C", "C", "C", "C", "C", "C", "C", "C", "C", "C", "C", "C", "C", "C", "C", "C", "C", "C", "C", "C", "C", "C", "C", "C", "C", "C", "C", "C", "C", "C", "C", "C", "C", "C", "C", "C", "C", "C", "C", "C", "C", "C", "C", "C", "C", "C", "C", "C", "C", "C", "C", "C", "C", "C", "C", "C", "C", "C", "C", "C", "C", "C", "C", "C", "C", "C", "C", "C", "C", "C", "C", "C", "C", "C", "C", "C", "C", "C", "C", "C", "C", "C", "C", "C", "C", "C", "C", "C", "C", "C", "C", "C", "C", "C", "C", "C", "C", "C", "C", "C", "C", "C", "C", "C", "C", "C", "C", "C", "C", "C", "C", "C", "Nb", "Nb", "Nb", "O", "O", "O", "O", "O", "O", "Nb", "Nb", "Nb", "Nb", "Nb", "Nb", "O", "O", "O", "O", "O", "O", "O", "O", "O", "Nb", "Nb", "Nb", "Nb", "Nb", "Nb", "Nb", "Nb", "Nb", "O", "O", "O", "O", "O", "O", "O", "O", "O", "Nb", "Nb", "Nb"], "cartesian_positions_angstrom": [[-7.502, 8.545, -11.384], [-0.772, 3.83, -11.362], [-4.173, 6.15, -11.344], [-8.75, 6.76, -11.307], [-5.848, 7.335, -11.289], [0.897, 2.63, -11.282], [-5.436, 4.376, -11.238], [-2.014, 2.037, -11.248], [-2.474, 4.984, -11.236], [0.985, 2.652, -9.379], [-8.76, 6.793, -9.352], [-2.48, 5.023, -9.333], [-5.492, 4.363, -9.32], [-1.986, 2.036, -9.334], [-5.864, 7.303, -9.31], [-7.363, 5.395, -8.778], [-3.745, 3.21, -8.631], [-0.157, 1.046, -8.625], [-7.566, 9.847, -6.989], [-3.775, 5.314, -6.965], [-6.264, 9.017, -6.947], [1.223, 1.834, -6.932], [-2.496, 6.169, -6.903], [-6.299, 5.403, -6.877], [-1.259, 1.817, -6.862], [-2.535, 2.641, -6.866], [-7.534, 6.223, -6.836], [-1.245, 5.425, -6.81], [-5.004, 6.06, -6.786], [-0.021, 2.555, -6.781], [-6.292, 8.03, -5.722], [-5.031, 7.141, -5.727], [-8.815, 8.014, -5.677], [-7.548, 7.184, -5.685], [-0.004, 3.58, -5.68], [-0.008, 0.006, -5.68], [-1.258, 4.425, -5.67], [-3.771, 7.976, -5.682], [-2.52, 7.116, -5.668], [-3.777, 4.424, -5.665], [-2.514, 3.569, -5.65], [1.249, 4.433, -5.643], [-6.278, 8.912, -4.424], [-7.549, 9.79, -4.411], [-3.779, 5.336, -4.408], [-6.298, 5.335, -4.406], [-2.52, 6.221, -4.407], [1.262, 1.778, -4.406], [-5.038, 6.221, -4.41], [-7.545, 6.25, -4.402], [-1.262, 5.342, -4.391], [-2.519, 2.666, -4.389], [-1.262, 1.774, -4.391], [0.0, 2.658, -4.39], [-7.553, 7.121, -3.147], [-6.294, 8.011, -3.147], [-2.518, 7.121, -3.147], [-3.777, 4.451, -3.147], [-5.036, 7.121, -3.147], [-3.777, 8.011, -3.147], [-2.518, 3.561, -3.147], [-1.259, 4.451, -3.147], [-7.553, 10.682, -3.147], [-8.812, 8.011, -3.147], [0.0, 3.561, -3.147], [-1.259, 0.89, -3.147], [-6.294, 8.902, -1.888], [-7.553, 6.231, -1.888], [-3.777, 5.341, -1.888], [-2.518, 6.231, -1.888], [-6.294, 5.341, -1.888], [-5.036, 6.231, -1.888], [-1.259, 5.341, -1.888], [-2.518, 2.67, -1.888], [-8.812, 8.902, -1.888], [-7.553, 9.792, -1.888], [-1.259, 1.78, -1.888], [0.0, 2.67, -1.888], [-7.553, 7.121, -0.629], [-6.294, 8.011, -0.629], [-2.518, 7.121, -0.629], [-3.777, 4.451, -0.629], [-5.036, 7.121, -0.629], [-3.777, 8.011, -0.629], [-2.518, 3.561, -0.629], [-1.259, 4.451, -0.629], [-7.553, 10.682, -0.629], [-8.812, 8.011, -0.629], [0.0, 3.561, -0.629], [1.259, 4.451, -0.629], [-6.294, 8.902, 0.629], [-7.553, 6.231, 0.629], [-3.777, 5.341, 0.629], [-2.518, 6.231, 0.629], [-6.294, 5.341, 0.629], [-5.036, 6.231, 0.629], [-1.259, 5.341, 0.629], [-2.518, 2.67, 0.629], [-8.812, 8.902, 0.629], [-7.553, 9.792, 0.629], [-1.259, 1.78, 0.629], [0.0, 2.67, 0.629], [-7.553, 7.121, 1.888], [-6.294, 8.011, 1.888], [-2.518, 7.121, 1.888], [-3.777, 4.451, 1.888], [-5.036, 7.121, 1.888], [-3.777, 8.011, 1.888], [-2.518, 3.561, 1.888], [-1.259, 4.451, 1.888], [-7.553, 10.682, 1.888], [-8.812, 8.011, 1.888], [0.0, 3.561, 1.888], [1.259, 4.451, 1.888], [-6.294, 8.902, 3.147], [-7.553, 6.231, 3.147], [-3.777, 5.341, 3.147], [-2.518, 6.231, 3.147], [-6.294, 5.341, 3.147], [-5.036, 6.231, 3.147], [-1.259, 5.341, 3.147], [-2.518, 2.67, 3.147], [-8.812, 8.902, 3.147], [-7.553, 9.792, 3.147], [-1.259, 1.78, 3.147], [0.0, 2.67, 3.147], [-8.808, 8.019, 4.385], [-7.558, 7.122, 4.387], [0.003, 0.012, 4.396], [-6.295, 8.005, 4.395], [-5.029, 7.128, 4.404], [-5.028, 3.569, 4.407], [-3.768, 8.015, 4.409], [1.257, 4.452, 4.412], [-2.524, 3.541, 4.41], [-3.769, 4.456, 4.407], [-0.0, 3.56, 4.409], [-1.27, 4.434, 4.419], [1.272, 1.797, 5.639], [-7.563, 6.222, 5.648], [-6.296, 5.373, 5.665], [-5.035, 6.238, 5.668], [-3.777, 5.385, 5.675], [-1.259, 1.782, 5.678], [-6.3, 8.925, 5.672], [-2.525, 2.606, 5.683], [0.009, 2.663, 5.676], [-7.547, 9.773, 5.687], [-1.261, 5.318, 5.72], [-2.518, 6.217, 5.726], [0.025, 0.118, 6.78], [-5.054, 3.741, 6.781], [-6.301, 7.921, 6.81], [-2.542, 3.563, 6.833], [-7.534, 7.145, 6.865], [-8.807, 7.974, 6.862], [-3.764, 4.4, 6.875], [-5.049, 7.182, 6.903], [1.302, 4.403, 6.933], [-1.291, 4.325, 6.944], [-6.291, 4.477, 6.962], [0.023, 3.51, 6.984], [0.16, 1.634, 8.625], [-6.325, 6.567, 8.622], [-2.713, 4.397, 8.777], [-1.685, 6.045, 9.309], [-4.582, 5.41, 9.319], [-8.081, 7.719, 9.327], [-5.095, 8.31, 9.336], [-1.317, 2.989, 9.347], [1.535, 3.555, 9.37], [-5.094, 8.34, 11.237], [-8.045, 7.73, 11.242], [-4.626, 5.396, 11.239], [1.604, 3.57, 11.271], [-1.716, 5.996, 11.286], [-1.307, 3.009, 11.302], [-6.787, 9.506, 11.357], [-3.384, 7.191, 11.352], [-0.054, 4.793, 11.38], [-1.313, 3.004, 13.448], [-8.032, 7.738, 13.439], [-4.662, 5.39, 13.432], [-1.725, 5.994, 13.443], [1.623, 3.584, 13.457], [-5.089, 8.347, 13.443], [-2.981, 4.217, 13.39], [0.37, 1.804, 13.395], [-6.344, 6.569, 13.391], [-1.746, 5.958, 15.526], [1.6, 3.566, 15.53], [-5.105, 8.327, 15.531], [-1.296, 3.005, 15.529], [-7.995, 7.736, 15.531], [-4.668, 5.395, 15.527], [-0.052, 4.793, 15.534], [-6.768, 9.536, 15.537], [-3.407, 7.171, 15.532], [-1.313, 3.0, 17.609], [-8.033, 7.738, 17.628], [-4.665, 5.385, 17.619], [-1.726, 5.989, 17.598], [1.624, 3.583, 17.615], [-5.083, 8.348, 17.619], [-2.984, 4.213, 17.661], [0.369, 1.802, 17.668], [-6.342, 6.569, 17.663]]}, "structure_relaxed_in_r2scan": {"lattice_angstrom": [[2.518, 3.561, 0.0], [-10.071, 7.121, 0.0], [-2.572, 3.372, 31.082]], "species": ["O", "O", "O", "Nb", "Nb", "Nb", "Nb", "Nb", "Nb", "O", "O", "O", "O", "O", "O", "Nb", "Nb", "Nb", "C", "C", "C", "C", "C", "C", "C", "C", "C", "C", "C", "C", "C", "C", "C", "C", "C", "C", "C", "C", "C", "C", "C", "C", "C", "C", "C", "C", "C", "C", "C", "C", "C", "C", "C", "C", "C", "C", "C", "C", "C", "C", "C", "C", "C", "C", "C", "C", "C", "C", "C", "C", "C", "C", "C", "C", "C", "C", "C", "C", "C", "C", "C", "C", "C", "C", "C", "C", "C", "C", "C", "C", "C", "C", "C", "C", "C", "C", "C", "C", "C", "C", "C", "C", "C", "C", "C", "C", "C", "C", "C", "C", "C", "C", "C", "C", "C", "C", "C", "C", "C", "C", "C", "C", "C", "C", "C", "C", "C", "C", "C", "C", "C", "C", "C", "C", "C", "C", "C", "C", "C", "C", "C", "C", "C", "C", "C", "C", "C", "C", "C", "C", "C", "C", "C", "C", "C", "C", "C", "C", "C", "C", "C", "C", "Nb", "Nb", "Nb", "O", "O", "O", "O", "O", "O", "Nb", "Nb", "Nb", "Nb", "Nb", "Nb", "O", "O", "O", "O", "O", "O", "O", "O", "O", "Nb", "Nb", "Nb", "Nb", "Nb", "Nb", "Nb", "Nb", "Nb", "O", "O", "O", "O", "O", "O", "O", "O", "O", "Nb", "Nb", "Nb"], "cartesian_positions_angstrom": [[-7.53, 8.552, -11.343], [-0.794, 3.828, -11.354], [-4.178, 6.174, -11.34], [-8.792, 6.782, -11.301], [-5.879, 7.325, -11.272], [0.858, 2.619, -11.246], [-5.426, 4.388, -11.257], [-2.047, 2.05, -11.236], [-2.5, 4.973, -11.241], [0.906, 2.71, -9.335], [-8.771, 6.771, -9.352], [-2.436, 5.011, -9.341], [-5.473, 4.395, -9.328], [-2.036, 2.062, -9.346], [-5.914, 7.27, -9.331], [-7.336, 5.392, -8.793], [-3.711, 3.388, -8.66], [-0.203, 0.913, -8.667], [-7.573, 9.833, -6.991], [-3.776, 5.325, -6.987], [-6.249, 8.995, -6.938], [1.206, 1.822, -6.953], [-2.483, 6.186, -6.922], [-6.311, 5.398, -6.867], [-1.248, 1.817, -6.89], [-2.543, 2.649, -6.882], [-7.535, 6.228, -6.832], [-1.254, 5.447, -6.74], [-5.017, 6.066, -6.773], [-0.011, 2.54, -6.7], [-6.292, 8.033, -5.73], [-5.031, 7.134, -5.721], [-8.819, 8.006, -5.676], [-7.546, 7.177, -5.704], [-0.004, 3.598, -5.681], [-0.002, -0.008, -5.682], [-1.265, 4.425, -5.684], [-3.77, 7.98, -5.682], [-2.515, 7.127, -5.676], [-3.779, 4.443, -5.66], [-2.522, 3.577, -5.653], [1.263, 4.433, -5.653], [-6.285, 8.906, -4.425], [-7.55, 9.788, -4.412], [-3.778, 5.346, -4.404], [-6.298, 5.339, -4.412], [-2.516, 6.234, -4.411], [1.254, 1.781, -4.412], [-5.04, 6.222, -4.405], [-7.553, 6.246, -4.413], [-1.261, 5.35, -4.393], [-2.52, 2.674, -4.401], [-1.261, 1.776, -4.401], [-0.003, 2.661, -4.389], [-7.553, 7.121, -3.147], [-6.294, 8.011, -3.147], [-2.518, 7.121, -3.147], [-3.777, 4.451, -3.147], [-5.036, 7.121, -3.147], [-3.777, 8.011, -3.147], [-2.518, 3.561, -3.147], [-1.259, 4.451, -3.147], [-7.553, 10.682, -3.147], [-8.812, 8.011, -3.147], [0.0, 3.561, -3.147], [-1.259, 0.89, -3.147], [-6.294, 8.902, -1.888], [-7.553, 6.231, -1.888], [-3.777, 5.341, -1.888], [-2.518, 6.231, -1.888], [-6.294, 5.341, -1.888], [-5.036, 6.231, -1.888], [-1.259, 5.341, -1.888], [-2.518, 2.67, -1.888], [-8.812, 8.902, -1.888], [-7.553, 9.792, -1.888], [-1.259, 1.78, -1.888], [0.0, 2.67, -1.888], [-7.553, 7.121, -0.629], [-6.294, 8.011, -0.629], [-2.518, 7.121, -0.629], [-3.777, 4.451, -0.629], [-5.036, 7.121, -0.629], [-3.777, 8.011, -0.629], [-2.518, 3.561, -0.629], [-1.259, 4.451, -0.629], [-7.553, 10.682, -0.629], [-8.812, 8.011, -0.629], [0.0, 3.561, -0.629], [1.259, 4.451, -0.629], [-6.294, 8.902, 0.629], [-7.553, 6.231, 0.629], [-3.777, 5.341, 0.629], [-2.518, 6.231, 0.629], [-6.294, 5.341, 0.629], [-5.036, 6.231, 0.629], [-1.259, 5.341, 0.629], [-2.518, 2.67, 0.629], [-8.812, 8.902, 0.629], [-7.553, 9.792, 0.629], [-1.259, 1.78, 0.629], [0.0, 2.67, 0.629], [-7.553, 7.121, 1.888], [-6.294, 8.011, 1.888], [-2.518, 7.121, 1.888], [-3.777, 4.451, 1.888], [-5.036, 7.121, 1.888], [-3.777, 8.011, 1.888], [-2.518, 3.561, 1.888], [-1.259, 4.451, 1.888], [-7.553, 10.682, 1.888], [-8.812, 8.011, 1.888], [0.0, 3.561, 1.888], [1.259, 4.451, 1.888], [-6.294, 8.902, 3.147], [-7.553, 6.231, 3.147], [-3.777, 5.341, 3.147], [-2.518, 6.231, 3.147], [-6.294, 5.341, 3.147], [-5.036, 6.231, 3.147], [-1.259, 5.341, 3.147], [-2.518, 2.67, 3.147], [-8.812, 8.902, 3.147], [-7.553, 9.792, 3.147], [-1.259, 1.78, 3.147], [0.0, 2.67, 3.147], [-8.815, 8.014, 4.4], [-7.556, 7.117, 4.403], [-0.002, 0.009, 4.391], [-6.297, 8.001, 4.392], [-5.038, 7.122, 4.408], [-5.028, 3.57, 4.404], [-3.772, 8.006, 4.404], [1.259, 4.449, 4.412], [-2.516, 3.545, 4.414], [-3.77, 4.452, 4.412], [-0.006, 3.563, 4.413], [-1.268, 4.447, 4.425], [1.25, 1.792, 5.654], [-7.55, 6.214, 5.655], [-6.291, 5.353, 5.657], [-5.041, 6.234, 5.675], [-3.79, 5.376, 5.68], [-1.251, 1.785, 5.677], [-6.289, 8.926, 5.684], [-2.528, 2.61, 5.703], [0.003, 2.68, 5.684], [-7.554, 9.748, 5.68], [-1.269, 5.32, 5.73], [-2.528, 6.219, 5.718], [0.01, 0.122, 6.702], [-5.056, 3.729, 6.769], [-6.302, 7.906, 6.743], [-2.54, 3.562, 6.83], [-7.529, 7.142, 6.882], [-8.826, 7.972, 6.892], [-3.762, 4.396, 6.864], [-5.073, 7.167, 6.926], [1.312, 4.403, 6.951], [-1.308, 4.354, 6.936], [-6.298, 4.468, 6.982], [0.017, 3.518, 6.993], [0.2, 1.756, 8.667], [-6.362, 6.405, 8.661], [-2.738, 4.397, 8.792], [-1.646, 6.076, 9.333], [-4.605, 5.386, 9.327], [-8.044, 7.718, 9.348], [-5.121, 8.333, 9.341], [-1.312, 3.007, 9.351], [1.604, 3.51, 9.334], [-5.069, 8.356, 11.24], [-8.029, 7.738, 11.238], [-4.648, 5.4, 11.256], [1.643, 3.588, 11.245], [-1.69, 6.005, 11.274], [-1.283, 3.005, 11.3], [-6.764, 9.517, 11.355], [-3.38, 7.172, 11.339], [-0.029, 4.792, 11.344], [-1.291, 3.011, 13.457], [-8.012, 7.749, 13.457], [-4.648, 5.391, 13.446], [-1.707, 5.998, 13.458], [1.648, 3.597, 13.451], [-5.072, 8.355, 13.452], [-2.958, 4.226, 13.377], [0.388, 1.812, 13.387], [-6.33, 6.574, 13.391], [-1.717, 5.972, 15.548], [1.638, 3.596, 15.534], [-5.073, 8.347, 15.541], [-1.286, 3.022, 15.54], [-7.997, 7.763, 15.545], [-4.647, 5.402, 15.536], [-0.028, 4.8, 15.541], [-6.745, 9.544, 15.546], [-3.382, 7.177, 15.536], [-1.3, 3.005, 17.624], [-8.013, 7.747, 17.636], [-4.649, 5.388, 17.625], [-1.71, 5.995, 17.632], [1.646, 3.596, 17.624], [-5.062, 8.359, 17.63], [-2.962, 4.227, 17.696], [0.385, 1.814, 17.703], [-6.316, 6.584, 17.691]]}}], "notes_on_the_results": {"notes": ["the search could add or remove atoms at the chemical potentials given, as if from a reservoir, and the interface energy includes what that gained; had the two crystals been their only source, with pure elements left over, the same cells would give 5.30 J/m², or less if those elements reacted in turn"]}, "run_times": ["structure search with the learned potential PET-MAD, 2 runs (108 to 207 atoms): 817 to 1,745 s each on 16 vCPUs (AMD EPYC).", "r²SCAN relaxation in our DFT code, 2 runs (108 to 207 atoms): 287 to 900 s each on 16 vCPUs (AMD EPYC, Intel Xeon).", "r²SCAN single point in our DFT code (108 atoms): 364 s on 16 vCPUs (Intel Xeon).", "r²SCAN single point in our DFT code (207 atoms): 113 s on 16 vCPUs (AMD EPYC)."]}